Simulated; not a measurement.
{"series": "elimination from an adsorbed fragment, as the face changes (reaction: GeCl₃* + H* → GeCl₂* + HCl(g); crystal: Ge; cover of the other sites: H)", "what_changes": "the face", "about": "These values are gathered from the members' own records, and the series may have further members that aren't given here. A pair of members is compared in the methods that have both. The methods disagree on it if two put it in opposite orders, each by more than any stated margin, and it's otherwise too close to tell if one is within that margin. Signs are counted likewise. A percentage is null where the mean size is within the margin. Agreement between methods doesn't show that they're right.", "quantities": [{"quantity": "the largest rise on the whole way from the reactants to the products, any desorption included, in eV", "methods_and_checks": ["Plane-wave PAW DFT on slabs in the DFT code, with no zero-point terms. A learned potential proposed the structures, r²SCAN+rVV10 converged them, and any other method is a single point on those. This sort of step hasn't been checked against measurements. Where 17 of our saddles' energies from the gas were set against experiments, mostly for small molecules on silicon and metals, r²SCAN+rVV10 was off by 0.38 eV on average (70% of their mean size), and too low in 16. On the same structures the error was 0.30 eV (55%) in rev-vdW-DF2, 0.28 eV (51%) in RPBE. RPBE has no dispersion term, so can put a state that dispersion binds, as it does a large adsorbed molecule, far too high. The methods' agreement is therefore also counted without it. A value “on a cluster” is a hybrid's on the slab, corrected to the named method on a cluster that is cut from it, and so isn't independent of that hybrid's."], "members": [{"member": "(001)-2×1, at the two atoms of one dimer (Ge–GeCl₃ and Ge–H)", "note": "No saddle was found. Its own record lists a doubt. Its largest rise ends at a product far above its lowest.", "r²SCAN+rVV10": 2.43, "CCSD(T) on a cluster": 2.46, "HSE06-D3(BJ)": 2.4, "rev-vdW-DF2": 1.87, "RPBE": 1.71, "ωB97M-V on a cluster": 2.42}, {"member": "(110), at two bonded surface atoms (Ge–GeCl₃ and Ge–H)", "r²SCAN+rVV10": 2.16, "HSE06-D3(BJ)": 2.2, "rev-vdW-DF2": 1.63, "RPBE": 1.53, "ωB97M-V on a cluster": 2.41}], "agreement": {"margin": 0.03, "all methods but CCSD(T) on a cluster and RPBE and ωB97M-V on a cluster": {"on_each_member's_sign": {"agree": 2, "disagree": 0}, "on_each_pair's_order": {"agree": 1, "disagree": 0}}, "all methods": {"on_each_member's_sign": {"agree": 2, "disagree": 0}, "on_each_pair's_order": {"agree": 0, "disagree": 0, "too_close_to_tell": 1}}, "HSE06-D3(BJ) against r²SCAN+rVV10": {"on_each_member's_sign": {"agree": 2, "disagree": 0}, "on_each_pair's_order": {"agree": 1, "disagree": 0}, "mean_difference": 0.005, "mean_absolute_difference_as_percent_of_the_mean_size": 1.5, "mean_absolute_difference_in_changes_between_members_as_percent_of_their_mean_size": 25.9}, "rev-vdW-DF2 against r²SCAN+rVV10": {"on_each_member's_sign": {"agree": 2, "disagree": 0}, "on_each_pair's_order": {"agree": 1, "disagree": 0}, "mean_difference": -0.545, "mean_absolute_difference_as_percent_of_the_mean_size": 23.7, "mean_absolute_difference_in_changes_between_members_as_percent_of_their_mean_size": 11.1}, "RPBE against r²SCAN+rVV10": {"on_each_member's_sign": {"agree": 2, "disagree": 0}, "on_each_pair's_order": {"agree": 1, "disagree": 0}, "mean_difference": -0.675, "mean_absolute_difference_as_percent_of_the_mean_size": 29.4, "mean_absolute_difference_in_changes_between_members_as_percent_of_their_mean_size": 33.3}, "ωB97M-V on a cluster against r²SCAN+rVV10": {"on_each_member's_sign": {"agree": 2, "disagree": 0}, "on_each_pair's_order": {"agree": 0, "disagree": 0, "too_close_to_tell": 1}, "mean_difference": 0.12, "mean_absolute_difference_as_percent_of_the_mean_size": 5.7, "mean_absolute_difference_in_changes_between_members_as_percent_of_their_mean_size": 96.3}}}]}